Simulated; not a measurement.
{"formula": "Zn2P2O7", "space_group": "C2", "property": "relaxed structure and formation energy", "method": {"name": "r²SCAN", "program": "dft", "known_error": "On oxides and halides in our tests, it missed measured formation enthalpies by 0.07 eV per atom and volumes by 1% on average. Its competing phases and elements may have used any of our builds. Put on one zero, their energies agreed within 0.13 meV per atom in nine of ten, but about one magnetic run in fifty ended in another state."}, "notes": ["The hull is built from a list of measured and predicted phases of these elements, in the same method. Most of those were relaxed by a learned potential and then loosely by DFT, which in a few left the potential's cell as it was.", "A label such as O1 counts that element's sites, in the structure's order.", "The formation energy is relative to hcp Zn, black P (measured enthalpies usually start from red P or else from white P, which lies higher) and O₂ molecules.", "The gap in r²SCAN is typically 20 to 30% too narrow, by our tests."], "values": {"formation_energy_eV_per_atom": -2.131, "energy_above_hull_meV_per_atom": 57, "cohesive_energy_eV_per_atom": 4.82, "band_gap_eV": 4.62, "gap_is_direct": false, "least_direct_gap_eV": 5.0, "density_g_per_cm3": 3.22, "volume_Å3_per_atom": 14.3, "magnetic_order": "none", "dimensions_of_bonding": 3, "is_polar": true, "nearest_neighbours_Å": {"P–O": 1.5, "Zn–O": 1.88}, "neighbours": {"Zn": "4 O at 1.88 to 2.08 Å [ZnO₄ tetrahedron, uneven bonds, angles 101 to 116°]", "P": "4 O (2 at 1.50, 1 at 1.56 and 1 at 1.62 Å)", "O1": "2 P at 1.62 Å (119° apart)", "O2": "1 P at 1.50 Å and 1 Zn at 1.89 Å (P–O–Zn 141°)", "O3": "1 P at 1.56 Å and 2 Zn at 1.98 and 2.08 Å", "O4": "1 P at 1.50 Å and 1 Zn at 1.88 Å (P–O–Zn 131°)"}, "shortest_distances_of_other_pairs_Å": {"Zn–Zn": 3.47}, "lowest_mixture_of_other_formulas": [{"formula": "Zn3(PO4)2", "space_group": "C2/c", "share_of_atoms": 0.591, "formation_energy_eV_per_atom": -2.133, "structure_is_from": "the Materials Project"}, {"formula": "ZnP2O6", "space_group": "C2/c", "share_of_atoms": 0.409, "formation_energy_eV_per_atom": -2.219, "structure_is_from": "the Materials Project"}], "energy_above_that_mixture_meV_per_atom": 38}, "measured": ["Measured on Zn2P2O7 (α, C2/c): density 4.13 g/cm³ (single crystal, X-ray density, X-ray diffraction).", "Measured on Zn2P2O7 (α, C2/c): density 4.1 g/cm³ (directly measured density).", "Measured on Zn2P2O7 (C2/c): formation enthalpy -600 kcal/mol (single crystal, 298.15 K).", "Measured on Zn2P2O7 (C2/c): volume 10.96 Å³/atom (diffraction).", "Measured on Zn2P2O7 (C2/c): volume 11.02 Å³/atom (350 K, diffraction)."], "structure": {"cell": {"a": 9.489, "b": 5.047, "c": 7.003, "beta": 110.3}, "sites": [["Zn", "4c", 0.2253, 0, 0.6559], ["P", "4c", 0.0644, 0.984, 0.2114], ["O", "2a", 0, 0.147, 0], ["O", "4c", 0.0621, 0.8792, 0.7279], ["O", "4c", 0.1584, 0.1854, 0.3738], ["O", "4c", 0.1621, 0.7699, 0.1739]], "relaxed_in": "r²SCAN", "before_relaxation": {"source": "a calculated one from the Open Quantum Materials Database", "space_group": "C2", "cell": {"a": 9.294, "b": 4.885, "c": 6.914, "beta": 108.94}, "sites": [["Zn", "4c", 0.2061, 0, 0.6583], ["P", "4c", 0.0796, 0.9777, 0.209], ["O", "2a", 0, 0.1494, 0], ["O", "4c", 0.0395, 0.8352, 0.72], ["O", "4c", 0.1614, 0.1949, 0.3736], ["O", "4c", 0.19, 0.7827, 0.1596]]}}, "notes_on_the_results": {"notes": ["DFT reaches this structure both by itself and after a learned potential has taken the relaxation's first steps. No distortion of lower symmetry was looked for, except any that an order of spins or orbitals brings, so the crystal may be unstable against one.", "Through its 4 O, Zn shares corners with 2 Zn (Zn–O–Zn 118°) and 4 P. Through its 4 O, P shares corners with 4 Zn and 1 P (P–O–P 119°).", "The crystal lies 57 meV per atom above another structure of this formula, one from the Materials Project in space group Pbcm. That structure has a formation energy of −2.188 eV per atom and 12.3 Å³ per atom, and is listed with 88 atoms in its primitive cell. On its own mesh of k-points, that structure's gap is 4.6 eV in r²SCAN.", "Another structure of this formula, a measured one (COD 2310787) in space group C2/c, lies 54 meV per atom below the crystal.", "No moments survive from a start with parallel spins.", "The band gap is indirect, from the zone-boundary point k = (0.5, 0.5, −0.5) to Γ. The least direct gap lies at Γ. Here k is in the reciprocal axes of the conventional cell."]}, "run_times": {"relaxation_and_ground_state": ["The learned potential PET-MAD, first guess at the structure, which DFT may not use (11 atoms): 14 s on 4 vCPUs (Intel Xeon).", "r²SCAN single point, 3 runs (11 atoms): from 26 s (72 k-points, spin-polarised) to 36 s (240 k-points) on 4 vCPUs (Intel Xeon), summing to 91 s.", "r²SCAN relaxation, 2 runs (11 atoms): 30 s (72 k-points, 6 steps) and 31 s (48 k-points, 9 steps) on 4 vCPUs (Intel Xeon).", "r²SCAN single point with band energies (11 atoms, 72 k-points, bands at 114 k-points): 10 s on 16 vCPUs (Intel Xeon).", "r²SCAN single point with band energies (11 atoms, 72 k-points, bands at 27 k-points): 21 s on 4 vCPUs (Intel Xeon).", "Together these used 15 vCPU-minutes."]}}